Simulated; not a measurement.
{"formula": "Ba2Sr3CaMg2Si4O16", "space_group": "P3m1", "property": "refractive index and optical absorption", "method": {"name": "r²SCAN by independent particles, moved to HSE06's gap, without excitons, local fields, phonons or spin–orbit coupling", "program": "dft", "known_error": "In our tests on 54 crystals with direct gaps over 1.2 eV, it missed the refractive index measured below the gap by 3% on average, while Abbe numbers were about a quarter too high, and absorption near the edge was often only half the measured."}, "notes": ["The onsets share the error of HSE06's gap. In our tests on 19 crystals other than halides to which it gave over 6 eV, HSE06 missed the measured gap, mostly an edge of absorption, by 0.65 eV on average, and was usually too narrow.", "The remaining notes are on the crystal's structure and ground state.", "The gap in r²SCAN is typically 20 to 30% too narrow, by our tests."], "values": {"refractive_index_at_long_wavelengths": 1.75, "electronic_permittivity": 3.05, "refractive_index_at_589_nm": 1.76, "refractive_index_at_589_nm_by_polarisation": {"across c": 1.75, "along c": 1.79}, "birefringence_at_long_wavelengths": 0.036, "birefringence_at_589_nm": 0.037, "abbe_number": 60, "onset_of_direct_absorption_at_1_per_μm_eV": 6.91, "onset_above_band_gap_eV": 0.27, "onset_of_direct_absorption_at_10_per_μm_eV": 7.44, "direct_absorption_at_589_nm_per_μm": 0, "efficiency_of_an_ideal_solar_cell_0.5_μm_thick_by_direct_absorption_percent": 0.0}, "structure": {"cell": {"a": 5.48, "c": 13.924}, "sites": [["Ba", "1a", 0, 0, 0], ["Ba", "1a", 0, 0, 0.4973], ["Sr", "1b", "1/3", "2/3", 0.1703], ["Sr", "1b", "1/3", "2/3", 0.6682], ["Sr", "1c", "2/3", "1/3", 0.8289], ["Ca", "1c", "2/3", "1/3", 0.3314], ["Mg", "1a", 0, 0, 0.2506], ["Mg", "1a", 0, 0, 0.7471], ["Si", "1b", "1/3", "2/3", 0.3853], ["Si", "1b", "1/3", "2/3", 0.8843], ["Si", "1c", "2/3", "1/3", 0.1157], ["Si", "1c", "2/3", "1/3", 0.6093], ["O", "1b", "1/3", "2/3", 0.5], ["O", "1b", "1/3", "2/3", 0.9991], ["O", "1c", "2/3", "1/3", 0.0006], ["O", "1c", "2/3", "1/3", 0.4935], ["O", "3d", 0.175, 0.825, 0.3382], ["O", "3d", 0.1748, 0.8252, 0.8369], ["O", "3d", 0.8248, 0.1752, 0.163], ["O", "3d", 0.8248, 0.1752, 0.6573]], "relaxed_in": "r²SCAN", "starting_structure": "a calculated one from the Materials Project"}, "ground_state": {"method": "r²SCAN", "program": "dft", "energy_above_hull_meV_per_atom": 7, "magnetic_order": "none"}, "notes_on_the_results": {"notes": ["Every transition is moved up by 0.91 eV, which makes the least direct gap 6.70 eV, as in HSE06. The band gap in HSE06 is 6.64 eV, and without phonons nothing is absorbed between the two. The calculated cell is nearly 2 copies of a smaller one, whose bands it folds together, so the least direct gap here may be an indirect gap of that smaller cell.", "The transition across r²SCAN's least direct gap, at Γ in this cell's folded zone, is forbidden or nearly so: its Kane energy 2|p|²/m is under 0.01 eV. The first transition at that point whose mean Kane energy is 1 eV or more lies 0.18 eV higher.", "Some polarisation reaches 1 per μm at 6.88 eV, and at 7.24 eV all of them do, a spread of 0.35 eV. By axis, it is first reached at 6.88 eV across c and 7.24 eV along c.", "Up to 14 eV, the mean ε₂, smoothed by 0.1 eV, has peaks of 4.1 at 10.2 eV and 2.5 at 13.6 eV."]}, "run_times": {"this_property": ["HSE06 single point with band energies (28 atoms, 36 k-points, bands at 3 k-points): 75 s on 16 vCPUs (AMD EPYC).", "r²SCAN single point with independent-particle optics, 2 runs (28 atoms, 50 k-points): 38 s (1 k-point for the optics, 86 empty bands) and 15 min (115 empty bands, k·p interpolation between the k-points) on 4 vCPUs (AMD EPYC).", "Together these used 83 vCPU-minutes."]}}